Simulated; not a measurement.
{"formula": "K2Pa2S5", "space_group": "Cmce", "property": "orbital make-up of the electronic states", "method": {"name": "r²SCAN+rVV10, with Löwdin's projections of the states", "program": "our DFT code", "known_error": "In our tests on 61 crystals, our DFT code and VASP agreed within 0.05 eV on a centre and 1 point on a share nine times in ten, but another choice of orbitals often changes a share by 10 to 60% of itself, and typically moves a centre by 0.1 eV, or by 0.3 for an early metal's d and 0.7 for a metal's p."}, "notes": ["Our DFT code projects the states on free atoms' orbitals, made orthogonal by Löwdin's method, and our own script averages over energy, so counts and shares are approximate.", "A shell's centre is the mean energy of the middle 80% of its filled states, over all its element's atoms, and its marks are the means around their 10% and 90% points. Its count includes its share of the bonds, so a formally empty shell has one too.", "Energies are from the valence-band top, and states are counted down to −12 eV, or −17 for K 3p, Pa 6d and S 3p. A shell may have gaps between its marks, so its centre is a mean and needn't be a level. Weight in a distant band can pull a mark far out, and the centre too.", "In reality the 5f states of Pa are much changed by spin–orbit coupling and by correlation, which are left out, so their figures are only a rough guide.", "The shares of the highest filled and the lowest empty state are means over any states that are degenerate with them. Those within 0.3 eV can differ, since a flatter band nearby can outweigh that state.", "The rest of the states lies in shells that aren't named, such as most elements' outer s, or in no orbital, as between the atoms. Most metals' empty p shells aren't projected on, so their neighbours' counts and shares take in part of that weight.", "The d shell of Pa is wide enough to take in part of the neighbours' states, so its weight in the filled states can be too high.", "The remaining notes are on the crystal's structure and ground state.", "Few compounds of Pa have been made, so a missing competing phase is likelier than usual.", "A partly filled 5f shell has several states in r²SCAN, and a calculation can end in one that is up to 0.1 eV per atom above the lowest, with another gap and another ranking of the magnetic orders.", "r²SCAN puts the filled 5f levels of protactinium too high and the empty ones too low, so the real gap may be much wider than r²SCAN's.", "The ground state's two gaps alone don't show whether spin–orbit coupling has inverted the bands.", "r²SCAN+rVV10 can choose the wrong magnetic order, or give one to a crystal that really has none."], "caution": "The crystal's structure or ground state is in some doubt; see the notes after the results.", "structure": {"cell": {"a": 15.268, "b": 7.602, "c": 7.606}, "sites": [["K", "8d", 0.2069, 0, 0], ["Pa", "8f", 0, 0.1594, 0.3405], ["S", "4a", 0, 0, 0], ["S", "16g", 0.114, 0.1468, 0.6465]], "relaxed_in": "r²SCAN+rVV10", "starting_structure": "a calculated one from the Alexandria database"}, "values": {"filled_shells": {"K 3p": {"electrons_per_atom": 6.0, "centre_eV": -14.87, "lower_mark_eV": -15.0, "upper_mark_eV": -14.5}, "Pa 6d": {"electrons_per_atom": 2.5, "centre_eV": null, "lower_mark_eV": null, "upper_mark_eV": -2.4}, "Pa 5f": {"electrons_per_atom": 1.7, "centre_eV": -1.89, "lower_mark_eV": -4.2, "upper_mark_eV": -0.1}, "S 3p": {"electrons_per_atom": 4.6, "centre_eV": -3.74, "lower_mark_eV": -5.3, "upper_mark_eV": -2.3}}, "shares_within_0.3_eV_of_the_valence_band_top_percent": {"Pa 5f": 88, "Pa 6d": 6, "S 3p": 3, "the rest": 2}, "shares_within_0.3_eV_of_the_conduction_band_bottom_percent": {"Pa 5f": 81, "Pa 6d": 10, "S 3p": 5, "the rest": 3}, "shares_of_the_highest_filled_state_percent": {"Pa 5f": 93, "S 3p": 3, "Pa 6d": 3, "the rest": 1}, "shares_of_the_lowest_empty_state_percent": {"Pa 5f": 77, "Pa 6d": 12, "S 3p": 6, "the rest": 5}, "other_spins_edge_below_the_valence_band_top_eV": 1.69, "other_spins_edge_above_the_conduction_band_bottom_eV": 0.06, "top_and_bottom_have_opposite_spins": false}, "ground_state": {"method": "r²SCAN+rVV10", "program": "our DFT code", "energy_above_hull_meV_per_atom": 0, "magnetic_order": "ferromagnetic", "kind_of_order_is_decided_in_this_method": false}, "notes_on_the_results": {"notes": ["Part of Pa 6d lies far down, among the s bands, which pull its lower mark down to −13.4 eV, and can pull its centre too, which comes out at −5.80 eV, so neither is given as a value.", "The highest energy at which K 3p holds most of the states is −14.72 eV, and the next band begins 0.15 eV above that.", "The remaining notes are on the crystal's structure and ground state.", "The ground state's moments on protactinium are the spins alone, without the orbital moments that spin–orbit coupling brings. The real moments on protactinium, and their order, may be quite different, or they may vanish.", "The magnetic order is undecided, since the lowest states are too close to rank with confidence."]}, "run_times": {"this_property": ["Our DFT code, r²SCAN+rVV10 single point with density of states (18 atoms, 100 k-points, 8×8×8 k-mesh for the density of states, spin-polarised): 57 s on 16 vCPUs (AMD EPYC)."]}}